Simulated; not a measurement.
{"material": "Pm-3m HfRu(110) on Pm-3m FeCo(110)", "family": "joints between two conductors", "design": {"substrate": "FeCo", "film": "HfRu", "fit": 1}, "method": "One abrupt interface between two stoichiometric slabs in vacuum, at 0 K, with the film strained to the substrate. Indices are on the axes of each space group's standard setting. Each crystal was relaxed beforehand in r²SCAN+rVV10 in VASP. The learned potential PET-MAD ranked its faces and endings, and with D3 chose the arrangement, and but for magnetic metals and some other magnets set the film's thinning and inner displacements and each slab's far face, which DFT holds as they are. r²SCAN+rVV10 in our DFT code (PAW, 480 eV, dipole correction) relaxed up to 6 Å on each side of the interface, and the same atoms of each slab alone, for up to three pairs of endings. The values are those of the pair with the highest work of separation less the cost of its two cuts, which is the potential's less what the bare slabs gain in DFT.", "check_against_measurements": {"summary": "The works were compared with published values for 30 pairs. The 6 pairs of solid elements, whose values rest on estimated surface energies, were 0.27 J/m² off (root mean square), but the 24 of a metal on a carbide, nitride or boride, mostly measured as liquid drops and then raised by 28% (the median by which the solid metals' calculated surface energies exceed their liquids' measured surface tensions), were 1.3 J/m² too high on average, and their differences hardly beat predicting none (1.15 against 1.26 J/m²). The work functions of 41 faces, nearly all of elements, were 0.31 eV off, and 0.11 eV too low on average. Works between other compounds, and the distance, are unchecked. About a fifth of the library was added after this comparison: most of its magnets, ordered alloys and semimetals, every crystal of over 24 atoms, and those with Pr, Nd or a noble gas.", "properties": {"work of separation": {"bar": "missed, with an error in a change of 1.18 J/m², against a bar of 0.45 and 1.44 for predicting no change", "least_change_taken_as_resolved": "1.45 J/m²"}, "contact potential": {"bar": "missed, with an error in a change of 0.41 eV, against a bar of 0.30 and 0.82 for predicting no change", "least_change_taken_as_resolved": "0.45 eV"}}}, "warnings": ["Nothing tests how far the two crystals would react in time, or whether this interface could be grown. Other faces, endings or oxygen contents can give very different values."], "substrate": {"formula": "FeCo", "space_group": "Pm-3m", "lattice_lengths_A": [2.828, 2.828, 2.828], "face": "(110)", "cells_in_the_ending": 1, "outer_planes_before_relaxing": "FeCo, FeCo at 2.0 Å", "on_the_relaxed_bare_face": "each element's outermost atom lies at a depth of 0.0 Å for Fe and 0.1 Å for Co", "bare_work_function_eV": 5.02}, "film": {"formula": "HfRu", "space_group": "Pm-3m", "lattice_lengths_A": [3.219, 3.219, 3.219], "face": "(110)", "cells_in_the_ending": 1, "outer_planes_before_relaxing": "HfRu, HfRu at 2.3 Å", "on_the_relaxed_bare_face": "each element's outermost atom lies at a depth of 0.0 Å for Hf and 0.2 Å for Ru", "note": "The lattice lengths are the unstrained crystal's, and the bare levels the strained film's.", "bare_work_function_eV": 4.43}, "fit": "3 cells of HfRu(110) on 4 of FeCo(110), with [1-11] along [001], in 45.2 Å² and 84 atoms; the film is strained by +1.4% and +1.4% in the plane and −1.0% along its normal", "values": {"work_of_separation_J_per_m2": 4.47, "shortest_distance_across_A": 2.55, "contact_potential_eV": -0.58}, "standard_errors": {}, "definitions": {"work_of_separation_J_per_m2": "The energy to part the interface into two relaxed slabs, with the film still strained.", "shortest_distance_across_A": "The shortest distance between an atom of the substrate and one of the film.", "contact_potential_eV": "The film's work function less the substrate's, on the bare faces that join."}, "search": ["the learned potential PET-MAD, with D3's dispersion, relaxed 32 placings, and has a work of separation of 4.89 J/m² for this one", "FeCo ends, before relaxing and in one cell of its face, in FeCo, FeCo at 2.0 Å", "HfRu ends, before relaxing and in one cell of its face, in HfRu, HfRu at 2.3 Å", "the potential has no spin, and was given Cr in place of Fe and Ni in place of Co", "in the search, ferromagnetic FeCo kept its bulk's structure throughout"], "other_endings": [], "bonding": "shortest distance across 2.55 Å (Ru–Fe, the film's atom first); contacts within 1.17 times their covalent radii and 0.7 Å of both atoms' shortest: Ru–Fe 13.3 per nm² at 2.55–3.03 Å, Hf–Fe 13.3 per nm² at 2.62–3.00 Å, Hf–Co 8.8 per nm² at 2.68–2.71 Å, Ru–Co 8.8 per nm² at 2.69–2.78 Å", "structure": {"cell_A": [[5.656, 0.0, 0.0], [0.0, 7.999, 0.0], [0.0, 0.0, 38.4]], "symbols": "Fe Co Fe Co Fe Co Fe Co Fe Co Fe Co Fe Co Fe Co Fe Co Fe Co Fe Co Fe Co Fe Co Fe Co Fe Co Fe Co Fe Co Fe Co Fe Co Fe Co Fe Co Fe Co Fe Co Fe Co Hf Ru Hf Ru Hf Ru Hf Ru Hf Ru Hf Ru Hf Ru Hf Ru Hf Ru Hf Ru Hf Ru Hf Ru Hf Ru Hf Ru Hf Ru Hf Ru Hf Ru Hf Ru", "substrate_atoms": 48, "positions_from_the_learned_potential_A": [[0.0, 2.0, 7.42], [1.41, 0.0, 7.42], [0.0, 0.0, 9.42], [1.41, 2.0, 9.42], [0.0, 2.0, 11.42], [1.41, 0.0, 11.42], [0.0, 0.0, 13.42], [1.41, 2.0, 13.42], [0.0, 2.0, 15.42], [1.41, 0.0, 15.42], [0.0, 0.0, 17.42], [1.41, 2.0, 17.42], [0.0, 6.0, 7.42], [1.41, 4.0, 7.42], [0.0, 4.0, 9.42], [1.41, 6.0, 9.42], [0.0, 6.0, 11.42], [1.41, 4.0, 11.42], [0.0, 4.0, 13.42], [1.41, 6.0, 13.42], [0.0, 6.0, 15.42], [1.41, 4.0, 15.42], [0.0, 4.0, 17.42], [1.41, 6.0, 17.42], [2.83, 2.0, 7.42], [4.24, 0.0, 7.42], [2.83, 0.0, 9.42], [4.24, 2.0, 9.42], [2.83, 2.0, 11.42], [4.24, 0.0, 11.42], [2.83, 0.0, 13.42], [4.24, 2.0, 13.42], [2.83, 2.0, 15.42], [4.24, 0.0, 15.42], [2.83, 0.0, 17.42], [4.24, 2.0, 17.42], [2.83, 6.0, 7.42], [4.24, 4.0, 7.42], [2.83, 4.0, 9.42], [4.24, 6.0, 9.42], [2.83, 6.0, 11.42], [4.24, 4.0, 11.42], [2.83, 4.0, 13.42], [4.24, 6.0, 13.42], [2.83, 6.0, 15.42], [4.24, 4.0, 15.42], [2.83, 4.0, 17.42], [4.24, 6.0, 17.42], [2.83, 2.0, 30.98], [1.89, 4.66, 30.78], [0.94, 3.33, 28.73], [3.77, 3.33, 28.69], [2.82, 2.0, 26.42], [1.88, 4.66, 26.42], [0.94, 3.33, 24.18], [3.76, 3.33, 24.17], [2.82, 1.99, 21.9], [1.89, 4.66, 21.92], [0.98, 3.3, 19.68], [3.78, 3.38, 19.64], [4.71, 4.67, 30.98], [3.78, 7.33, 30.78], [2.83, 6.0, 28.73], [5.65, 5.99, 28.69], [4.71, 4.66, 26.42], [3.77, 7.33, 26.42], [2.82, 5.99, 24.18], [5.65, 5.99, 24.17], [4.71, 4.66, 21.89], [3.76, 7.33, 21.92], [2.83, 5.99, 19.63], [0.0, 5.99, 19.66], [0.94, 7.33, 30.98], [0.01, 1.99, 30.78], [4.71, 0.67, 28.73], [1.88, 0.66, 28.69], [0.94, 7.33, 26.42], [5.65, 2.0, 26.42], [4.71, 0.66, 24.18], [1.89, 0.66, 24.17], [0.94, 7.32, 21.89], [5.65, 1.99, 21.95], [4.67, 0.69, 19.68], [1.87, 0.6, 19.64]], "relaxed_positions_A": [[0.0, 2.0, 7.42], [1.41, 0.0, 7.42], [0.0, 0.0, 9.42], [1.41, 2.0, 9.42], [0.0, 2.0, 11.42], [1.41, 0.0, 11.42], [0.0, 0.0, 13.42], [1.41, 2.0, 13.41], [0.0, 2.0, 15.42], [1.43, -0.01, 15.4], [0.09, -0.03, 17.4], [1.39, 2.01, 17.35], [0.0, 6.0, 7.42], [1.41, 4.0, 7.42], [0.0, 4.0, 9.42], [1.41, 6.0, 9.42], [0.0, 6.0, 11.42], [1.41, 4.0, 11.42], [-0.0, 4.0, 13.42], [1.42, 6.0, 13.41], [0.0, 6.0, 15.41], [1.41, 4.0, 15.4], [-0.09, 4.04, 17.4], [1.4, 5.97, 17.39], [2.83, 2.0, 7.42], [4.24, 0.0, 7.42], [2.83, 0.0, 9.42], [4.24, 2.0, 9.42], [2.83, 2.0, 11.42], [4.24, 0.0, 11.42], [2.83, 0.0, 13.41], [4.24, 2.0, 13.41], [2.83, 2.0, 15.42], [4.25, -0.0, 15.4], [2.85, 0.03, 17.44], [4.27, 1.99, 17.35], [2.83, 6.0, 7.42], [4.24, 4.0, 7.42], [2.83, 4.0, 9.42], [4.24, 6.0, 9.42], [2.83, 6.0, 11.42], [4.24, 4.0, 11.42], [2.82, 4.0, 13.41], [4.24, 6.0, 13.41], [2.83, 6.0, 15.42], [4.22, 4.01, 15.4], [2.8, 3.97, 17.44], [4.26, 6.03, 17.38], [2.83, 1.99, 30.99], [1.89, 4.65, 30.79], [0.95, 3.33, 28.74], [3.77, 3.32, 28.7], [2.83, 1.99, 26.43], [1.89, 4.66, 26.43], [0.94, 3.32, 24.19], [3.77, 3.32, 24.2], [2.83, 1.99, 21.92], [1.9, 4.66, 21.96], [0.98, 3.31, 19.69], [3.81, 3.36, 19.71], [4.72, 4.66, 30.99], [3.78, 7.32, 30.79], [2.83, 5.99, 28.74], [5.66, 5.99, 28.7], [4.71, 4.66, 26.43], [3.77, 7.32, 26.43], [2.83, 5.99, 24.19], [5.66, 5.99, 24.2], [4.72, 4.66, 21.91], [3.76, 7.32, 21.96], [2.83, 5.99, 19.65], [0.0, 5.99, 19.68], [0.95, 7.33, 30.99], [0.01, 1.99, 30.79], [4.72, 0.66, 28.74], [1.89, 0.66, 28.7], [0.94, 7.32, 26.43], [5.66, 1.99, 26.43], [4.71, 0.66, 24.19], [1.88, 0.66, 24.2], [0.93, 7.32, 21.91], [5.66, 1.99, 21.96], [4.67, 0.67, 19.68], [1.84, 0.62, 19.71]], "largest_force_eV_per_A": 0.066}, "run_times": ["structure search with the learned potential PET-MAD and D3 (84 atoms): 101 s on 16 vCPUs (Intel Xeon).", "r²SCAN+rVV10 relaxation of a slab in our DFT code (84 atoms): 4,773 s on 16 vCPUs (AMD EPYC).", "r²SCAN+rVV10 relaxation of a slab in our DFT code (84 atoms): 2,264 s on 16 vCPUs (AMD EPYC).", "r²SCAN+rVV10 single point of a slab in our DFT code (84 atoms): 365 s on 60 vCPUs (AMD EPYC).", "r²SCAN+rVV10 relaxation of a slab in our DFT code, 2 runs (36 to 48 atoms): 83 to 194 s each on 16 vCPUs (Intel Xeon).", "r²SCAN+rVV10 single point of a slab in our DFT code, 2 runs (36 to 48 atoms): 52 to 54 s each on 16 vCPUs (AMD EPYC, Intel Xeon).", "r²SCAN+rVV10 single point of a slab in our DFT code, with no result as it stopped with an error, 2 runs: 420 to 428 s each on 16 vCPUs (AMD EPYC)."]}